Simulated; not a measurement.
{"formula": "TlAg3HfS4", "space_group": "P-43m", "property": "spin–orbit splittings at the band edges", "method": {"name": "r²SCAN with spin–orbit coupling", "program": "dft", "known_error": "In our tests on 11 semiconductors with no atom heavier than tellurium, r²SCAN's split-off energies were typically 5% under the measured ones (in Carrier and Wei, arXiv:cond-mat/0403409), while its gaps are usually too narrow, and its spin splittings have had only one test against measurement (Sakano et al., arXiv:1205.3005)."}, "notes": ["The bands, and so the gap, were made self-consistent with spin–orbit coupling, with no atom moved.", "Coordinates of k are in the reciprocal axes of the conventional cell.", "The remaining notes are on the crystal's structure and ground state.", "r²SCAN+rVV10 puts Cu's and Ag's filled d levels too high, so such a compound's gap is typically 0.6 to 1.1 eV too narrow, and can close.", "With spin–orbit coupling a gap in r²SCAN+rVV10 is usually too narrow, so it needn't be nearer the real one than the gap without."], "values": {"r²SCAN_gap_without_the_coupling_eV": 2.28, "r²SCAN_gap_with_the_coupling_eV": 2.14, "valence_top_at": "R", "conduction_bottom_at": "near k = (0.5, 0.03, 0.01)", "valence_split_off_energy_eV": 0.073, "valence_spin_splitting_meV": 0, "valence_spin_splitting_coefficient_α_eV_Å": "under 0.05", "conduction_spin_splitting_meV": 28, "conduction_spin_splitting_coefficient_α_eV_Å": 0.38}, "structure": {"cell": {"a": 6.215}, "sites": [["Tl", "1a", 0, 0, 0], ["Ag", "3c", 0, 0.5, 0.5], ["Hf", "1b", 0.5, 0.5, 0.5], ["S", "4e", 0.278, 0.278, 0.278]], "relaxed_in": "r²SCAN+rVV10", "starting_structure": "a calculated one from the Open Quantum Materials Database"}, "ground_state": {"method": "r²SCAN+rVV10", "program": "dft", "energy_above_hull_meV_per_atom": 91, "magnetic_order": "none"}, "notes_on_the_results": {"notes": ["Without the coupling, the valence edge at R is a threefold level. With it, the edge there is twofold, counting spins, and a fourfold level lies 73 meV lower, which is the split-off energy. The coupling has the reverse of its sign in p orbitals, so papers often give this energy a minus sign.", "Without the coupling, the conduction edge isn't a threefold level that lies clear of the other bands, so it gets no split-off energy.", "Spins at the valence edge: the band's two branches lie within 1 meV of each other. Near R they have no splitting that is linear in k, or one with a coefficient under 0.05 eV Å.", "Spins at the conduction edge: the band's two branches lie 28 meV apart. The edge lies 0.038 Å⁻¹ from X, where time reversal makes them meet, and 4.3 meV lower than the band there. Near X they part by 2αk, with a linear coefficient α of 0.38 eV Å across [1 0 0] and next to nothing along it. The spins turn the opposite way to k as k goes round the point, in Dresselhaus's pattern. Their component along any one axis makes up at most 50% of their squared length, with each direction of k weighted by its splitting squared. The points that are equivalent to it, or nearly, have other axes, and over them all the share is 33%. Rashba's pattern makes up 0% of the spins' squared length, with the same weights."]}, "run_times": {"this_property": ["r²SCAN single point, 2 runs (9 atoms): 10 s (54 k-points) and 17 s (256 k-points) on 4 vCPUs (Intel Xeon).", "r²SCAN single point with band energies, 2 runs (9 atoms, 54 k-points): 13 s (bands at 8 k-points) and 16 s (bands at 19 k-points) on 4 vCPUs (Intel Xeon).", "r²SCAN+SOC single point with band energies (9 atoms, 54 k-points, with a search for the band edges over many further k-points): 49 s on 16 vCPUs (Intel Xeon).", "Together these used 17 vCPU-minutes."]}}